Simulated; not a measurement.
{"formula": "Eu4NiTi3O12", "space_group": "P-1", "property": "magnetic ground state among collinear orders", "method": {"name": "r²SCAN+U (U = 2.4 eV on Ni and 1.4 eV on Ti)", "program": "dft", "known_error": "On oxides and halides with a U in our tests, it told rightly whether a magnet has a net moment or is an antiferromagnet in 158 of 184, missed measured ordered moments by 0.3 μB on average, and gave an order to 10 of 11 that really have none. Its competing phases and elements may have used any of our builds. Put on one zero, their energies agreed within 0.13 meV per atom in nine of ten, but about one magnetic run in fifty ended in another state."}, "notes": ["The moments are spins alone, and a site's is that within a sphere whose radius is about 0.4 of its atom's shortest bond.", "A label such as Eu1 counts that element's sites, in the structure's order.", "The polarisation is averaged over about 0.1 eV.", "r²SCAN can make the volume of a compound of divalent Eu 5% too small. It also binds trivalent Eu too weakly, by about 0.6 eV for each Eu atom beyond its usual error, in our test against measurement."], "caution": "Some of these results are doubtful; see the notes after them.", "structure": {"cell": {"a": 5.467, "b": 5.532, "c": 7.774, "alpha": 90.15, "beta": 90.11, "gamma": 90.08}, "sites": [["Eu", "2i", 0.0078, 0.457, 0.2395], ["Eu", "2i", 0.4943, 0.9649, 0.2405], ["Ni", "1a", 0, 0, 0], ["Ti", "1b", 0, 0, 0.5], ["Ti", "1e", 0.5, 0.5, 0], ["Ti", "1h", 0.5, 0.5, 0.5], ["O", "2i", 0.0728, 0.9839, 0.7396], ["O", "2i", 0.2166, 0.7007, 0.0357], ["O", "2i", 0.2147, 0.7105, 0.4604], ["O", "2i", 0.2891, 0.2145, 0.4608], ["O", "2i", 0.2999, 0.2164, 0.0358], ["O", "2i", 0.4279, 0.4848, 0.7461]], "relaxed_in": "r²SCAN+U (U = 2.4 eV on Ni and 1.4 eV on Ti)", "starting_structure": "a guess, made by putting other elements into another crystal's structure, and relaxing or resizing it with learned potentials"}, "values": {"magnetic_order": "ferrimagnetic", "kind_of_order_is_decided_in_this_method": false, "net_moment_μB_per_formula_unit": 24.0, "magnetisation_T": 1.19, "site_moments_μB": {"Eu1": 6.33, "Eu2": 6.33, "Ni": -1.69, "O1": -0.06, "O2": -0.07, "O5": -0.07}, "spin_polarisation_at_fermi_level_percent": 100, "whole_band_gap_of_the_insulating_spin_eV": 1.92, "list_of_orders": [{"order": "the ground state's order (spins opposed in none of the Ni–Ni pairs at 5.47 Å, none at 5.53 Å, none of the Eu2–Eu2 pairs at 4.05 Å and all of the Eu1–Ni pairs at 3.14 Å)", "energy_meV_per_magnetic_atom": -2.3}, {"order": "spins opposed in none of the Ni–Ni pairs at 5.47 Å, none at 5.53 Å, all of the Eu2–Eu2 pairs at 4.05 Å and all of the Eu1–Ni pairs at 3.14 Å", "energy_meV_per_magnetic_atom": -1.4}, {"order": "parallel spins", "energy_meV_per_magnetic_atom": 0}, {"order": "spins opposed in all of the Ni–Ni pairs at 5.47 Å, none at 5.53 Å, none of the Eu2–Eu2 pairs at 4.05 Å and all of the Eu1–Ni pairs at 3.14 Å", "energy_meV_per_magnetic_atom": 1.5}]}, "ground_state": {"method": "r²SCAN+U", "program": "dft", "energy_above_hull_meV_per_atom": 0}, "notes_on_the_results": {"notes": ["By their coarse meshes of k-points, the list's energies can be several meV off.", "The lowest calculated mixture of competing phases rests on the fitted energy of Ni, with which that metal's compounds are usually off by 0.1 eV for each of its atoms, and seldom by over 0.3. Alloys and other metal-rich compounds of Ni are left out in r²SCAN+U, and one of them might lower the mixture.", "Its Eu has a moment of about 6 μB, which marks it as trivalent, or nearly so. The real trivalent ion has no moment in its ground state, since its orbital moment, which is left out here, cancels its spin. r²SCAN+U also puts its one empty majority-spin 4f level at or just above the Fermi level, which closes any real gap or makes it far too narrow.", "The magnetic order is undecided, since the lowest states are too close to rank with confidence. One of them has opposed spins and no net moment, and the values are for another. Spins are opposed in all of the Eu1–Ni pairs at 3.14 Å and in all of the Eu2–Ni pairs at 3.29 Å.", "This is the lowest state found from 37 collinear starts. The list's distances and energies, per Eu or Ni atom, are from rougher runs with fewer k-points, on the structure relaxed from parallel spins. With the full k-points, and relaxed only where that promised a gain, this state lies 2.3 meV per Eu or Ni atom below parallel spins. Relaxing this order promised next to no gain, so its structure is the one to which the parallel start relaxed. The list leaves out further states, from +0.3 up.", "The electrons with a U may settle in several states, and this is the lowest that a search found in this cell.", "The ground state's Fermi level lies less than 0.1 eV below a gap of about 0.5 eV, with 2 holes between them for every 20 atoms. It is a half-metal, with its gap in the minority spin. r²SCAN puts europium's filled 4f states too high, which often closes a gap, and then makes its magnetic order and spin polarisation unreliable. In that functional the crystal's electrons nearly fill whole bands, so the real one may well be a semiconductor."]}}